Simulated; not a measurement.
{"fragment": "RuO3(OH)", "formula": "RuHO4", "face": "RuAl(110)", "about": "Part of a network of reactions for the thermal atomic layer deposition of RuAl on itself. The slab was cut from the crystal at rev-vdW-DF2's lattice (a = 2.993 Å), and is 6.3 Å thick, with its lowest 50% of atoms held and Al and Ru outermost. In rev-vdW-DF2 its surface energy is 42% above that of the lowest face that was tried, (100), at chemical potentials midway between those of the film's equilibria with its two neighbouring solids. In rev-vdW-DF2's tests of this slab with Cl, CO and an adatom, a finer k-mesh than the energies' moved an energy of adsorption by up to 0.007 eV (0.4%), a wider cell (where the site was the same) by 0.01 eV (0.6%), and more held layers by 0.05 eV (2.7%), where the percentages are of those energies' mean size. The clean slab has no moment in rev-vdW-DF2, but r²SCAN+rVV10 has a magnetic state that is 1 meV an atom lower, which isn't used.", "method": "Plane-wave PAW DFT. rev-vdW-DF2 made the structures and vibrations, from starts that learned potentials proposed, and r²SCAN+rVV10, optB88-vdW and RPBE are single points on those structures. optB88-vdW is close kin to rev-vdW-DF2, so their agreement shows little, and RPBE has no dispersion, so it binds large fragments too weakly. A star marks what is adsorbed. Each fragment is alone in its cell on a clean face, where a film that grows is crowded and rough. Energies are electronic, with no zero-point energy unless they say so. The slab is Al32Ru32, with its lowest 32 atoms held, in a cell of 1.01 nm² by 22.5 Å, with a dipole correction. Its k-mesh is 2×2 shifted for structures and 3×3 for energies, which are extrapolated from a Gaussian smearing of 0.2 eV. Each energy had a search for lower electronic states. rev-vdW-DF2's also tested for a magnet, and the other methods have spin only where it found one. Free molecules and solids were relaxed in rev-vdW-DF2 too, in cells and meshes of their own, and each method has one cutoff for them and the slab. Atoms count as bonded within 1.22 times the sum of their covalent radii plus 0.1 Å, and hollows of different stacking aren't told apart. Wavenumbers are with the slab held still, so by the reduced mass the stretch of a bond to one of its atoms is too low, by up to about half where that atom is much the lighter.", "search": "The learned potential PET-MAD relaxed 112 starts, which were made by docking it at random sites. It then tried 96 changes to the lowest. Another learned potential relaxed 144 more starts. DFT relaxed 5 of the proposed structures.", "known_errors": ["Against 9 binding energies of H, O and small molecules on Ru, Rh and Ir, derived from measurements, the mean absolute error was 0.33 eV (29% of the mean size) in rev-vdW-DF2, 0.49 (43%) in r²SCAN+rVV10, 0.33 (29%) in optB88-vdW and 0.29 (25%) in RPBE. In rev-vdW-DF2, all of them were too strong. RPBE's error is mostly that of NH₃ and two alkanes, which it binds too weakly or not at all. In rev-vdW-DF2, 7 differences between them of over 0.2 eV (0.61 on average) were 25% off, and 100% had the right sign. So rev-vdW-DF2 missed our pass mark (0.2 eV and 25%, with differences under 50% off and 85% right in sign). Trends between faces are barely tested. No measured case had a halogen, a precursor or a large ligand, or was on Mo or a compound.", "In all 26 whole reactions that were checked against tabulated enthalpies (of metal halides, carbonyls and RuO₄), all four methods put the way from the gaseous precursor to the film too far uphill, by a mean 1.6 to 1.9 eV a molecule (47% to 57% of the mean size). Their spread doesn't show this error, and how it's shared among the steps is unknown.", "A random 75 early fragments were searched again, about three times as hard and from another seed. In rev-vdW-DF2 that found a state over 0.1 eV lower (3% of a mean formation energy) in 6 of them, by at most 0.8 eV. The larger ones among them had had about 50 to 65 starts on PET-MAD, where later ones have 112."], "first_starts_that_became_something_else_on_PET-MAD": {"RuO2(OH)* + O*": 33, "RuO3* + OH*": 14, "RuO(OH)* + 2 O*": 9, "RuO2* + OH* + O*": 2}, "formation_energy_eV": {"reaction": "Ru(solid) + 4 H2O(g) → RuO3(OH)* + 3.5 H2(g)", "rev-vdW-DF2": 0.07, "r²SCAN+rVV10": 0.11, "optB88-vdW": -0.45, "RPBE": 1.63, "range": "2.08 eV, 368% of their mean size (0.56 eV without RPBE)", "signs": "differ"}, "in_rev-vdW-DF2": {"bonded": "Ru to 2 Al and 2 Ru; O to 2 Al and 1 Ru (×3)", "bonds_to_the_slab_Å": {"Ru1–Ru(s)": [2.46, 2.51], "Ru1–Al(s)": [2.91, 2.91], "O4–Al(s)": [1.9, 1.93], "O4–Ru(s)": [2.32], "O5–Al(s)": [1.88, 1.88], "O5–Ru(s)": [2.2], "O6–Al(s)": [1.9, 1.96], "O6–Ru(s)": [2.19]}, "own_bonds_Å": {"Ru1–O2": 1.89, "O2–H3": 0.98, "Ru1–O4": 2.13, "Ru1–O5": 2.3, "Ru1–O6": 2.11}, "bader_charge_e": -3.61, "bader_charges_e": {"Ru1": 0.98, "O2": -0.96, "H3": 0.54, "O4": -1.39, "O5": -1.42, "O6": -1.37}, "work_function_eV": {"clean": 4.91, "with_it": 5.01}, "d_band_centre_of_the_bonded_atoms_when_clean_eV": -0.83, "largest_move_of_a_slab_atom_Å": 0.35, "wavenumbers_cm-1": "85 96 130 161 194 277 278 341 373 389 397 406 426 434 474 624 846 3575", "poses_and_their_eV_above_it_on_the_structures_mesh": [["Ru to 2 Al and 2 Ru; O to 2 Al and 1 Ru (×3)", 0.0], ["Ru to 2 Al and 2 Ru; O to 1 Al; O to 2 Al and 1 Ru (×3)", 0.02], ["Ru to 1 Al and 2 Ru; O to 1 Al and 1 Ru (×2); O to 1 Al and 2 Ru (×2)", 0.13], ["Ru to 1 Al and 2 Ru; O to 1 Al and 1 Ru (×3); O to 1 Al and 2 Ru", 0.14]], "structure_Å": "Ru1 0.00 0.00 1.87; O2 1.28 0.18 3.25; H3 1.59 -0.69 3.56; O4 0.73 -1.94 1.37; O5 -0.54 2.16 1.30; O6 -2.01 -0.10 1.26; Al(s) -1.86 1.45 0.17; Al(s) 1.93 -1.24 0.08; Ru(s) -0.78 -1.16 -0.21; Ru(s) 0.94 1.23 -0.04; Al(s) 0.19 -3.43 0.28; Al(s) -0.06 3.63 0.25; Al(s) -3.31 -1.09 0.16"}, "run_times": ["a search for a fragment's poses with the learned potential PET-MAD (70 atoms): 501 s on 16 vCPUs (AMD EPYC).", "relaxations with a learned potential, and not DFT (70 atoms): 35 s on one shared H100.", "rev-vdW-DF2 relaxation of a slab, 6 runs (64 to 70 atoms): 22 to 166 s each on 16 vCPUs (AMD EPYC, Intel Xeon).", "rev-vdW-DF2 single point on a slab, with a search for lower electronic states, 4 runs (64 to 70 atoms): 40 to 566 s each on 16 vCPUs (AMD EPYC, Intel Xeon).", "r²SCAN+rVV10 single point on a slab, with a search for lower electronic states, 2 runs (64 to 70 atoms): 60 to 186 s each on 16 vCPUs (AMD EPYC, Intel Xeon).", "optB88-vdW single point on a slab, with a search for lower electronic states, 2 runs (64 to 70 atoms): 61 to 115 s each on 16 vCPUs (Intel Xeon).", "RPBE single point on a slab, with a search for lower electronic states, 2 runs (64 to 70 atoms): 22 s each on 16 vCPUs (AMD EPYC, Intel Xeon).", "rev-vdW-DF2 force constants of an adsorbate by finite differences in the DFT code (70 atoms): 314 s on 16 vCPUs (AMD EPYC)."]}